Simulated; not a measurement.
{"series": "Splitting the dimer of Ga(vinyl)Z2, in the gas", "what_changes": "the ligand Z", "about": "These values are gathered from the members' own records, and the series may have further members that aren't given here. A pair of members is compared in the methods that have both. The methods disagree on it if two put it in opposite orders, each by more than any stated margin, and it's otherwise too close to tell if one is within that margin. Signs are counted likewise. A percentage is null where the mean size is within the margin. Agreement between methods doesn't show that they're right.", "quantities": [{"quantity": "the reaction's enthalpy at 298 K, in kJ/mol", "methods_and_checks": ["Single points, in Gaussian bases, on PBE0-D3(BJ) structures, with shared vibrational and spin–orbit terms. CCSD(T) is in a triple-zeta basis, with MP2's correction to quadruple zeta. A member may never have been made. The check that follows covers only the members that are marked as within it. On 20 measured enthalpies of splitting dimers (halides of Li, Na, K, Al, Ga, In, Sn and Fe, and Al2Me6), ωB97M-V is off by a mean of 5 kJ/mol (3.1%), and passes the marks that were set beforehand."], "members": [{"member": "GaH2(vinyl) (Z = H)", "note": "The dimer is bridged by 2 H.", "ωB97M-V": 81.5, "PBE0-D3(BJ)": 95.6, "r²SCAN-D4": 100.6, "ωB97M(2)": 87.9, "CCSD(T)": 91.7}, {"member": "GaMe2(vinyl) (Z = Me)", "note": "The dimer is bridged by 2 vinyl.", "ωB97M-V": 61.6, "PBE0-D3(BJ)": 69.2, "r²SCAN-D4": 79.2, "ωB97M(2)": 65.6, "CCSD(T)": 68.8}, {"member": "Ga(vinyl)Cl2 (Z = Cl)", "note": "The dimer is bridged by 2 Cl.", "ωB97M-V": 90.6, "PBE0-D3(BJ)": 92.3, "r²SCAN-D4": 93.7, "ωB97M(2)": 91.7, "CCSD(T)": 91.4}], "agreement": {"margin": 4.0, "all methods": {"on_each_member's_sign": {"agree": 3, "disagree": 0}, "on_each_pair's_order": {"agree": 2, "disagree": 1}}, "PBE0-D3(BJ) against ωB97M-V": {"on_each_member's_sign": {"agree": 3, "disagree": 0}, "on_each_pair's_order": {"agree": 2, "disagree": 0, "too_close_to_tell": 1}, "mean_difference": 7.8, "mean_absolute_difference_as_percent_of_the_mean_size": 10.0, "mean_absolute_difference_in_changes_between_members_as_percent_of_their_mean_size": 42.8}, "r²SCAN-D4 against ωB97M-V": {"on_each_member's_sign": {"agree": 3, "disagree": 0}, "on_each_pair's_order": {"agree": 2, "disagree": 1}, "mean_difference": 13.3, "mean_absolute_difference_as_percent_of_the_mean_size": 17.0, "mean_absolute_difference_in_changes_between_members_as_percent_of_their_mean_size": 55.2}, "ωB97M(2) against ωB97M-V": {"on_each_member's_sign": {"agree": 3, "disagree": 0}, "on_each_pair's_order": {"agree": 2, "disagree": 0, "too_close_to_tell": 1}, "mean_difference": 3.83, "mean_absolute_difference_as_percent_of_the_mean_size": 4.9, "mean_absolute_difference_in_changes_between_members_as_percent_of_their_mean_size": 18.3}, "CCSD(T) against ωB97M-V": {"on_each_member's_sign": {"agree": 3, "disagree": 0}, "on_each_pair's_order": {"agree": 2, "disagree": 0, "too_close_to_tell": 1}, "mean_difference": 6.07, "mean_absolute_difference_as_percent_of_the_mean_size": 7.8, "mean_absolute_difference_in_changes_between_members_as_percent_of_their_mean_size": 32.4}}}]}